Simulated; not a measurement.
{"material": "amorphous SiO₂/largely crystalline HfO₂ with an oxide layer of 75% Ge and 25% Zr", "family": "dipole layers between amorphous silica and largely crystalline hafnia", "design": {"dopant": "Zr", "codopant": "Ge", "share": 75}, "added_cations_1e14_per_cm2": {"Ge": 5.44, "Zr": 1.81}, "method": "Learned potentials made this structure. NEP89 quenched the two films, and PET-MAD relaxed them, and then, with every mass set to 25 u, melted the middle of the stack at 5000 K, held it at 3200 K for 4.5 ps, cooled it to 1400 K in 9 ps and then to 100 K, and relaxed it. r²SCAN at 500 eV (PAW, Γ point, dipole correction) then relaxed it for up to 12 steps, towards 0.12 eV/Å. Atoms tagged 0 stayed where the potentials put them, and those tagged 2 moved as one body. The undoped stacks' and crystalline oxides' values were calculated beforehand in the DFT code, with the same PAW files. A threshold shift is the vacuum step of a blank, which is the same stack with a layer of HfO₂, less this stack's.", "check_against_measurements": "This method missed its check: for six elements, differences between mean shifts were 0.32 V off, where 0.25 was allowed and predicting no change gives 0.44. That supports a large change's direction, and not its size. The other quantities are unchecked. No measured shift was compared for Ge. No measured shift was compared for Zr.", "limits": "There is no silicon channel, gate metal or fixed charge, and the layer was put at the interface by hand. The potentials have no explicit long-range electrostatics. PET-MAD's energies favour large dipoles more than r²SCAN's do, so it probably exaggerates differences between layers. The slab's free faces can set its gap. The melt's height is fixed by an assumed volume for each oxide, which the added thickness mostly repeats.", "note": "This is one small glass. Its step scatters from glass to glass by 0.6 to 1.2 V, depending on the layer, so only the mean of many is a prediction. A state's shares are as the DFT code divides it among the atoms, and another division would give other shares.", "zero_of_the_shifts": "The blank only adds HfO₂ to HfO₂, which should shift nothing, yet its vacuum step lies 0.26 ± 0.05 V from that of the stack with no layer, for an unknown cause. So the zero of these shifts is unsure by about that much, and those from the blank were mostly more negative than the measured ones. This layer's mean shift is negative from the blank and positive from the stack with no layer, so the calculation doesn't show which way it moves a threshold.", "threshold_shift_of_all_cells_V": {"mean": -0.076, "standard_error": 0.07, "cells": 124, "mean_from_the_stack_with_no_layer": 0.179}, "r2SCAN": {"vacuum_step_hafnia_less_silica_eV": 0.359, "slab_gap_eV": 3.681, "highest_filled_state_shares": {"O": 0.95, "Si": 0.0, "Hf": 0.05, "Zr": 0.0, "Ge": 0.0}, "lowest_empty_state_shares": {"O": 0.61, "Si": 0.12, "Hf": 0.12, "Zr": 0.04, "Ge": 0.11}, "threshold_shift_V": -2.287, "largest_force_left_eV_per_angstrom": 0.22, "dopants": {"Ge": {"effective_coordination_number": 4.22, "oxygen_bond_angstrom": 1.773, "share_of_its_oxygens_on_Si": 0.36, "share_of_its_oxygens_on_Hf": 0.45}, "Zr": {"effective_coordination_number": 5.92, "oxygen_bond_angstrom": 2.104, "share_of_its_oxygens_on_Si": 0.15, "share_of_its_oxygens_on_Hf": 0.69}}, "Si_O_Si_bridges": 41, "oxygens_on_one_Si": 13, "O_O_bonds": 0}, "structure_from_the_learned_potentials": {"cell_angstrom": [10.5, 10.5, 29.0], "elements": "O O O O Si O O Si Si Si O O Si O O O O Si Si O O O O O Si Si O Si O O O O O Si Si Si O Si Si Si Si O O O O O O Si O O O O O O O O O O Si Si Si O O Si O O Si O O O Si O O O O O Hf O O Hf O O O O Hf O O O O O O O Hf O Hf O Hf O O Hf O O Hf Hf Hf Hf O Hf Hf O O Hf O O Hf O O O O O O Hf Hf O Hf O O O O O Hf Hf Hf O O Hf O Hf O O Hf O O O O O O Zr Ge O O Ge O O O O Ge O O O O Ge Ge O Ge Zr O O", "tags": "101101000001100010010001011001010111111110001101100101011110111010010001211112222122122111112211122211121112211212122121211121121212222212211222111111111111111111111111", "positions_angstrom": [[3.076, 6.871, 9.652], [8.428, 9.501, 7.294], [1.319, 2.608, 9.403], [9.535, 4.72, 15.345], [6.46, 1.243, 5.818], [6.46, 3.478, 12.754], [7.334, 5.438, 5.535], [0.918, 10.482, 6.332], [5.293, 10.36, 8.062], [8.407, 6.592, 5.993], [3.147, 2.494, 5.901], [8.815, 2.796, 13.402], [4.048, 6.2, 10.763], [2.041, 4.934, 5.871], [6.105, 4.55, 7.784], [6.341, 0.931, 7.41], [5.261, 0.02, 9.651], [0.314, 2.493, 8.145], [7.405, 8.448, 7.99], [1.591, 0.113, 9.98], [0.814, 1.424, 7.054], [8.409, 8.034, 5.163], [5.873, 8.886, 7.601], [4.907, 5.053, 10.074], [0.693, 5.272, 6.739], [5.804, 1.373, 10.325], [5.313, 1.286, 11.834], [3.574, 0.929, 5.946], [9.287, 2.164, 8.538], [5.373, 2.657, 9.473], [3.861, 0.274, 7.422], [1.259, 6.993, 12.994], [2.281, 0.068, 5.434], [0.659, 9.553, 9.152], [8.449, 5.734, 14.691], [1.641, 2.848, 13.249], [0.99, 4.28, 12.845], [1.467, 6.676, 9.463], [8.338, 9.786, 10.4], [8.037, 3.859, 12.509], [2.101, 8.254, 13.645], [7.872, 6.982, 7.485], [10.147, 10.115, 5.383], [5.003, 0.852, 5.148], [3.114, 5.499, 11.888], [0.79, 8.096, 9.769], [0.218, 3.897, 7.404], [8.864, 2.187, 10.147], [1.37, 9.674, 13.414], [9.927, 5.966, 5.968], [1.153, 6.205, 7.966], [5.193, 7.093, 11.428], [7.592, 0.254, 5.157], [8.803, 7.313, 14.947], [3.555, 4.084, 7.912], [7.584, 1.012, 10.274], [0.876, 5.707, 10.633], [8.315, 3.527, 10.879], [1.198, 1.548, 10.636], [6.264, 4.364, 6.153], [1.516, 5.641, 12.137], [9.657, 10.047, 9.526], [8.338, 5.371, 13.048], [4.898, 4.13, 8.825], [10.106, 1.636, 11.033], [6.743, 2.852, 5.703], [3.355, 4.049, 6.286], [2.077, 2.034, 11.896], [0.94, 9.397, 7.536], [4.732, 4.597, 5.597], [8.635, 9.6, 5.685], [7.478, 8.698, 9.59], [4.562, 9.564, 22.037], [9.055, 9.873, 18.235], [3.555, 8.398, 12.964], [3.317, 7.888, 20.202], [6.551, 0.675, 16.124], [7.33, 0.818, 23.796], [2.033, 9.563, 21.831], [0.79, 2.565, 23.419], [7.33, 7.821, 23.808], [4.651, 4.219, 16.464], [7.33, 4.314, 23.803], [4.887, 4.319, 23.845], [3.685, 2.456, 15.999], [4.887, 7.813, 23.848], [4.566, 2.567, 22.032], [5.38, 9.575, 19.459], [8.333, 0.859, 20.273], [9.159, 2.436, 18.263], [3.354, 4.215, 20.212], [6.362, 8.101, 13.707], [6.035, 2.565, 23.425], [9.809, 9.564, 22.04], [8.881, 8.168, 16.98], [5.158, 1.89, 14.753], [7.592, 2.718, 19.515], [4.888, 0.817, 23.848], [7.281, 6.074, 21.847], [6.034, 9.564, 23.429], [8.402, 7.864, 20.279], [2.162, 0.173, 15.753], [9.357, 2.766, 15.322], [0.785, 6.065, 23.421], [1.94, 2.657, 19.685], [1.875, 9.316, 19.753], [8.983, 6.443, 17.861], [3.447, 7.815, 22.316], [6.03, 6.066, 23.429], [7.003, 8.065, 18.22], [3.009, 9.113, 17.952], [8.694, 7.817, 22.33], [6.816, 4.356, 18.375], [7.28, 9.566, 21.843], [4.789, 4.451, 18.663], [4.564, 6.067, 22.029], [10.142, 4.319, 23.85], [5.613, 6.182, 19.487], [2.084, 7.818, 23.795], [0.376, 8.729, 16.886], [9.81, 6.069, 22.035], [1.901, 6.012, 19.705], [7.73, 6.085, 19.358], [0.873, 0.778, 19.098], [3.45, 4.316, 22.313], [8.506, 4.378, 20.248], [10.448, 1.297, 16.374], [2.037, 2.568, 21.831], [7.452, 9.422, 15.951], [2.084, 4.312, 23.788], [4.742, 0.883, 18.806], [3.452, 0.815, 22.314], [8.698, 4.317, 22.328], [10.143, 0.817, 23.848], [9.813, 2.569, 22.036], [0.789, 9.563, 23.42], [0.82, 7.716, 19.573], [8.7, 0.816, 22.325], [2.083, 0.813, 23.784], [5.456, 2.606, 19.482], [7.467, 9.581, 19.642], [2.034, 6.072, 21.835], [10.141, 7.813, 23.852], [7.286, 2.571, 21.842], [3.317, 6.007, 18.32], [3.192, 0.782, 20.161], [2.395, 7.906, 15.222], [8.02, 9.159, 13.908], [4.951, 7.369, 13.142], [6.77, 0.805, 18.179], [3.165, 2.616, 18.021], [9.927, 0.904, 18.051], [9.627, 10.067, 14.625], [4.584, 5.915, 14.071], [7.623, 2.276, 15.934], [2.752, 3.054, 14.378], [6.092, 1.852, 13.296], [7.023, 0.503, 13.894], [0.916, 4.284, 19.405], [7.027, 5.341, 15.368], [0.551, 1.902, 14.034], [0.692, 0.243, 14.715], [2.023, 9.028, 16.5], [8.448, 9.469, 11.918], [5.35, 5.684, 15.623], [4.826, 7.732, 18.497], [5.074, 7.054, 16.618], [4.587, 0.766, 16.808]]}, "structure_after_r2SCAN": {"cell_angstrom": [10.5, 10.5, 29.0], "elements": "O O O O Si O O Si Si Si O O Si O O O O Si Si O O O O O Si Si O Si O O O O O Si Si Si O Si Si Si Si O O O O O O Si O O O O O O O O O O Si Si Si O O Si O O Si O O O Si O O O O O Hf O O Hf O O O O Hf O O O O O O O Hf O Hf O Hf O O Hf O O Hf Hf Hf Hf O Hf Hf O O Hf O O Hf O O O O O O Hf Hf O Hf O O O O O Hf Hf Hf O O Hf O Hf O O Hf O O O O O O Zr Ge O O Ge O O O O Ge O O O O Ge Ge O Ge Zr O O", "tags": "101101000001100010010001011001010111111110001101100101011110111010010001211112222122122111112211122211121112211212122121211121121212222212211222111111111111111111111111", "positions_angstrom": [[3.02, 6.847, 9.679], [8.428, 9.501, 7.294], [1.316, 2.585, 9.406], [9.506, 4.801, 15.245], [6.46, 1.243, 5.818], [6.445, 3.6, 12.61], [7.334, 5.438, 5.535], [0.918, 10.482, 6.332], [5.293, 10.36, 8.062], [8.407, 6.592, 5.993], [3.147, 2.494, 5.901], [8.762, 2.866, 13.325], [4.004, 6.184, 10.788], [2.041, 4.934, 5.871], [6.105, 4.55, 7.784], [6.341, 0.931, 7.41], [5.264, 0.038, 9.649], [0.314, 2.493, 8.145], [7.405, 8.448, 7.99], [1.569, 0.088, 9.981], [0.814, 1.424, 7.054], [8.409, 8.034, 5.163], [5.873, 8.886, 7.601], [4.918, 5.108, 10.041], [0.693, 5.272, 6.739], [5.794, 1.398, 10.33], [5.291, 1.368, 11.829], [3.574, 0.929, 5.946], [9.287, 2.164, 8.538], [5.36, 2.666, 9.452], [3.861, 0.274, 7.422], [1.24, 6.836, 13.14], [2.281, 0.068, 5.434], [0.634, 9.543, 9.15], [8.437, 5.844, 14.614], [1.622, 2.767, 13.262], [0.941, 4.173, 12.786], [1.421, 6.659, 9.487], [8.332, 9.821, 10.385], [8.033, 3.965, 12.435], [1.953, 8.175, 13.789], [7.872, 6.982, 7.485], [10.147, 10.115, 5.383], [5.003, 0.852, 5.148], [3.08, 5.422, 11.875], [0.724, 8.079, 9.751], [0.218, 3.897, 7.404], [8.863, 2.218, 10.145], [0.969, 9.443, 13.72], [9.927, 5.966, 5.968], [1.153, 6.205, 7.966], [5.059, 7.175, 11.454], [7.592, 0.254, 5.157], [8.763, 7.449, 14.873], [3.555, 4.084, 7.912], [7.573, 1.049, 10.26], [0.827, 5.717, 10.671], [8.346, 3.596, 10.81], [1.183, 1.525, 10.646], [6.264, 4.364, 6.153], [1.488, 5.563, 12.171], [9.639, 10.07, 9.492], [8.344, 5.478, 12.964], [4.898, 4.13, 8.825], [10.09, 1.636, 11.026], [6.743, 2.852, 5.703], [3.355, 4.049, 6.286], [2.083, 1.957, 11.902], [0.94, 9.397, 7.536], [4.732, 4.597, 5.597], [8.635, 9.6, 5.685], [7.483, 8.71, 9.585], [4.659, 9.767, 22.048], [9.146, 10.019, 18.214], [3.325, 8.492, 12.971], [3.405, 8.078, 20.208], [6.607, 0.843, 16.1], [7.428, 1.021, 23.808], [2.13, 9.765, 21.842], [0.888, 2.767, 23.43], [7.428, 8.023, 23.819], [4.643, 4.402, 16.467], [7.428, 4.516, 23.814], [4.985, 4.521, 23.856], [3.685, 2.58, 15.985], [4.984, 8.015, 23.859], [4.663, 2.769, 22.043], [5.446, 9.758, 19.462], [8.421, 1.037, 20.267], [9.256, 2.617, 18.326], [3.464, 4.409, 20.211], [6.215, 8.382, 13.624], [6.133, 2.768, 23.436], [9.906, 9.767, 22.051], [8.805, 8.369, 16.946], [5.237, 2.217, 14.776], [7.684, 2.923, 19.535], [4.986, 1.02, 23.859], [7.379, 6.276, 21.858], [6.132, 9.767, 23.44], [8.488, 8.057, 20.275], [2.291, 0.32, 15.616], [9.424, 2.821, 15.213], [0.883, 6.268, 23.432], [2.039, 2.872, 19.704], [1.985, 9.548, 19.777], [9.04, 6.664, 17.807], [3.545, 8.018, 22.327], [6.127, 6.268, 23.44], [7.083, 8.261, 18.22], [3.074, 9.302, 17.936], [8.792, 8.019, 22.341], [6.902, 4.547, 18.369], [7.378, 9.769, 21.854], [4.879, 4.629, 18.646], [4.662, 6.27, 22.04], [10.24, 4.521, 23.861], [5.71, 6.368, 19.489], [2.181, 8.021, 23.806], [0.391, 9.242, 16.456], [9.908, 6.271, 22.046], [2.006, 6.24, 19.715], [7.817, 6.282, 19.358], [0.951, 0.945, 19.145], [3.548, 4.519, 22.324], [8.596, 4.588, 20.247], [10.58, 1.471, 16.445], [2.135, 2.77, 21.842], [7.332, 9.496, 15.929], [2.181, 4.515, 23.799], [4.828, 1.073, 18.788], [3.55, 1.018, 22.325], [8.796, 4.52, 22.339], [10.241, 1.019, 23.859], [9.91, 2.771, 22.047], [0.886, 9.765, 23.432], [0.948, 7.946, 19.455], [8.798, 1.019, 22.336], [2.181, 1.016, 23.796], [5.556, 2.78, 19.472], [7.533, 9.776, 19.664], [2.132, 6.274, 21.846], [10.239, 8.016, 23.863], [7.383, 2.774, 21.853], [3.42, 6.212, 18.333], [3.296, 0.971, 20.162], [2.469, 7.906, 15.341], [7.959, 9.296, 13.889], [4.808, 7.579, 13.141], [6.842, 0.938, 18.155], [3.251, 2.776, 18.032], [9.998, 1.079, 18.104], [9.311, 10.568, 14.68], [4.515, 6.126, 14.095], [7.734, 2.404, 15.96], [2.744, 3.099, 14.349], [6.066, 2.02, 13.273], [6.904, 0.626, 13.881], [1.037, 4.505, 19.41], [6.992, 5.477, 15.249], [0.544, 1.849, 14.038], [0.523, 0.199, 15.008], [2.174, 9.224, 16.444], [8.444, 9.539, 11.906], [5.336, 5.848, 15.612], [4.898, 7.901, 18.514], [5.192, 7.223, 16.632], [4.657, 0.94, 16.783]]}, "run_times": ["melt and quench of 2 cells with the learned potential PET-MAD, 64 runs (168 atoms): 2,061 to 5,232 s each on 4 vCPUs (AMD EPYC, Intel Xeon).", "r²SCAN relaxation, 128 runs (168 atoms): 105 to 713 s each on 16 vCPUs (AMD EPYC, Intel Xeon).", "HSE06 single point, 3 runs (168 atoms): 410 to 518 s each on 16 vCPUs (AMD EPYC)."]}